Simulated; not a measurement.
{"formula": "CaBi4O9", "space_group": "P2/c", "property": "a calculation that gave no result", "of": {"calculation": "a search for hops in a learned potential", "settings": {"ion": "O", "by": "interstitial"}}, "method": {"name": "a search for hops in a learned potential, for the crystal as relaxed in r²SCAN", "program": "UPET 0.3.1, and the DFT code"}, "notes": ["The remaining notes are on the crystal's structure and ground state.", "The gap in r²SCAN is typically 20 to 30% too narrow, by our tests."], "structure": {"cell": {"a": 8.248, "b": 5.712, "c": 11.406, "beta": 129.98}, "sites": [["Ca", "2e", 0, 0.2399, 0.25], ["Bi", "4g", 0.202, 0.2992, 0.0497], ["Bi", "4g", 0.3882, 0.2491, 0.8541], ["O", "2f", 0.5, 0.4274, 0.25], ["O", "4g", 0.1062, 0.4219, 0.6372], ["O", "4g", 0.1792, 0.0747, 0.1744], ["O", "4g", 0.2694, 0.047, 0.9523], ["O", "4g", 0.2896, 0.4846, 0.4449]], "relaxed_in": "r²SCAN", "starting_structure": "a calculated one from the Materials Project"}, "ground_state": {"method": "r²SCAN", "program": "dft", "energy_above_hull_meV_per_atom": 26, "magnetic_order": "none"}, "notes_on_the_results": {"notes": ["No barrier is given for interstitial O, since the search in the learned potential failed to reach the saddle of a hop that may decide the barrier, and a second search, in PET-OMat, gave no sound path either. So DFT had no sound path to calculate. The search ran in the learned potential PET-MAD, in a supercell of 56 atoms that repeats every 10.0 Å, with the crystal's lattice held. The interstitial and its saddles were then relaxed again in a cell of 224 atoms (16.1 Å), whose energies are given. The potential has no notion of charge. The interstitial can rest in several forms. Form A is at (0.18, 0.42, 0.44), with 1 Bi at 2.13 Å and 1 O at 1.41 Å. Form B, which is as low, is at (0.01, 0.02, 0.39), with 1 O at 1.43 Å. Form C, which is 0.08 eV higher, is at (0.22, 0.49, 0.34), with 1 O at 1.41 Å. Form D, which is 0.05 eV higher, is at (0.29, 0.10, 0.27), with 1 O at 1.43 Å. Form F, which is 0.21 eV higher, is at (0.39, 0.06, 0.04), with 1 O at 1.49 Å. Form G, which is 0.20 eV higher, is at (0.28, 0.02, 0.54), with 1 Bi at 2.13 Å and 1 O at 1.43 Å. Form K, which is 0.32 eV higher, is at (0.08, 0.13, 0.81), with 1 O at 1.47 Å. Form L, which is 0.30 eV higher, is at (0.46, 0.40, 0.18), with 1 Bi at 2.18 Å and 1 O at 1.39 Å. Form M, which is 0.41 eV higher, is at (0.48, 0.20, 0.17), with 1 Bi at 2.17 Å and 1 O at 1.43 Å. Form O, which is 0.49 eV higher, is at (0.14, 0.46, 0.17), with 1 Bi at 2.13 Å and 1 O at 1.42 Å. Form E is 0.13 eV higher, H is 0.29 eV higher, I is 0.19 eV higher, J is 0.27 eV higher, N is 0.46 eV higher and P is 0.50 eV higher. Energies are counted from the interstitial's lowest form. The interstitial's lowest hops are one from form A to form C, in which 2 atoms move together, by 0.99 and 0.92 Å, with its saddle at 0.15 eV; one from form B to form D, in which 2 atoms move together, by 1.27 and 0.88 Å, at 0.20 eV; one from form F to form K, in which 2 atoms move together, by 1.43 and 0.85 Å, at 0.35 eV; one from form G to form K, in which 2 atoms move together, by 1.43 and 0.98 Å, at 0.37 eV; one from form L to form M, of 1.54 Å, at 0.45 eV. Of 80 candidate hops, 21 were followed to a saddle. As the potential relaxes them, without DFT, the hops that it followed to a saddle cross the crystal along c at 0.94 eV, which is at best an upper limit. That figure doesn't count as a value. Halfway along, and roughly relaxed by the potential in the smaller cell, 6 hops whose saddles weren't reached lie at 0.25 eV (though its saddle is probably over 0.29), 0.29 eV, 0.29 eV, 0.38 eV, 0.48 eV and 0.48 eV. The search broke down there, so that is no result. 4 of their bands had their highest images at 11.51 eV, 8.94 eV, 5.47 eV and 8.77 eV when given up, which is no result either. The search was then repeated with PET-OMat as the potential. As the potential relaxes them, without DFT, the hops that it followed to a saddle cross the crystal along [201] at 0.73 eV, which is at best an upper limit. That figure doesn't count as a value. Halfway along, and roughly relaxed by the potential in the smaller cell, 2 hops whose saddles weren't reached lie at 0.27 eV and 0.36 eV. The search broke down there, so that is no result. Their bands had their highest images at 1.14 eV and 17.30 eV when given up, which is no result either. Every barrier, place, length and energy here, but the perfect crystal's, comes from structures that the learned potential relaxed and DFT didn't. Fixed settings of the search for hops, unless a run says otherwise: BFGS relaxes the defect's forms to 0.015 eV/Å or for 150 steps, whichever comes first. Each hop is first relaxed halfway along, in up to 5 of the roomiest ways past the atoms in between. Only hops that may bear on a barrier, and a few more, get a band, by one of those ways. Another way gets one only if its middle lies below that band's top, so a lower way can be missed. A band starts with 5 to 9 images between its ends, and has springs of 1 eV/Å² and the improved tangent. FIRE moves it to 0.3 eV/Å or for 25 steps, and then, with its top image climbing and looser limits for the others, to 0.04 eV/Å or for 80 steps. A band that passes a resting place is split there. A top image that hasn't settled is then moved on its own, by BFGS. A hop is given up if its ends relax to other places, if over 0.12 eV/Å is left on its top image, or if an atom jumps over 2.2 Å between images. In a larger cell BFGS relaxes each form and saddle to 0.01 eV/Å or for 110 steps, with a saddle kept from moving along its unstable mode, or along its band if none is found. It counts as lost there if its fastest atom's distance to one of its 4 nearest neighbours changes by over 0.3 Å. Any band still running 120 minutes into the search is stopped, and so is any relaxation at 180 minutes. Fixed settings of the denser bands in PET-MAD: up to 12 hops that still have no saddle, and may decide the easiest path or the barrier that was asked for, get such bands from two starts, and keep the lower. Those have 7 to 35 images between their ends, whatever number the run has set, and springs of 5 eV/Å². FIRE moves them whole for up to 250 steps, and only then do their top images climb, by BFGS. They are given up 220 minutes into the search, and in this potential the search's other two limits on time are 180 minutes longer than usual. Within one search, any second potential only recalculates the energies, with no atom moved, and its figures aren't given here."]}, "run_times": {"this_calculation": ["The learned potential PET-MAD, relaxations and nudged elastic bands for an interstitial's hops, then single points of the smaller cell in PET-OMat (57 atoms, at least 21 paths, minima and saddles relaxed again with 225 atoms): 5.3 h on 16 vCPUs (AMD EPYC).", "The learned potential PET-OMat, relaxations and nudged elastic bands for an interstitial's hops, then single points of the smaller cell in PET-MAD (57 atoms, at least 27 paths, minima and saddles relaxed again with 225 atoms): 4.0 h on 16 vCPUs (AMD EPYC).", "Together these used 148 vCPU-hours."]}}